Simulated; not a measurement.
{"formula": "Cu2P2O7", "space_group": "C2/m", "property": "band gap and magnetic moments under pressure", "method": {"name": "r²SCAN, from cells of slightly less and more volume with the shape and atoms relaxed, at 0 K", "program": "dft", "known_error": "In our tests of r²SCAN on nine mostly stiff crystals without moments, the gap's dE/d ln V was on average 1.0 eV from the measured one and its dE/dP 7 meV per GPa, though a soft crystal's error per GPa can be many times that, and those tests say nothing of a magnet's slopes."}, "notes": ["The remaining notes are on the crystal's structure and ground state.", "r²SCAN can choose the wrong magnetic order, or give one to a crystal that really has none."], "caution": "The crystal's structure or ground state is in some doubt; see the notes after the results.", "values": {"gap_slope_with_pressure_meV_per_GPa": -38.8, "gap_slope_with_log_volume_eV": 3.23, "least_direct_gap_slope_with_log_volume_eV": 3.72, "log_moment_slope_with_log_volume": 0.02, "hydrostatic_bulk_modulus_GPa": 83.1}, "structure": {"cell": {"a": 6.947, "b": 8.122, "c": 4.576, "beta": 110.08}, "sites": [["Cu", "4g", 0, 0.3118, 0], ["P", "4i", 0.199, 0, 0.4085], ["O", "2c", 0, 0, 0.5], ["O", "4i", 0.3786, 0, 0.7224], ["O", "8j", 0.2018, 0.1551, 0.2275]], "relaxed_in": "r²SCAN", "starting_structure": "a calculated one from the Open Quantum Materials Database"}, "ground_state": {"method": "r²SCAN", "program": "dft", "energy_above_hull_meV_per_atom": 0, "band_gap_eV": 1.59, "magnetic_order": "antiferromagnetic"}, "notes_on_the_results": {"notes": ["With 2% less and more volume (steps of 0.02 in ln V), and the shape and atoms relaxed, in the same magnetic order, the pressure changes by +1.84 and −1.49 GPa, which is a bulk modulus of 83.1 GPa. Each 1% of volume changes a by 0.61%, b by 0.16% and c by 0.44%, and the angles too.", "The r²SCAN gap changes by −69 meV when squeezed and by +60 meV when stretched, so dE/d ln V is 3.23 eV and dE/dP is −38.8 meV per GPa.", "The least direct gap changes by −78 meV when squeezed and by +71 meV when stretched, so its dE/d ln V is 3.72 eV and its dE/dP is −44.8 meV per GPa.", "The integral of the spin density's size, which is 0.18 μB per atom, changes by −0.04% when squeezed and by +0.04% when stretched, so d ln m/d ln V is 0.02.", "The remaining notes are on the crystal's structure and ground state.", "The crystal's relaxation began in space group P1 with 11 atoms in the primitive cell, and ended within 0.03 Å of the higher symmetry of space group C2/m.", "Without a U, the gap in r²SCAN of a compound with moments on an open d shell can be several times too narrow."]}, "run_times": {"this_property": ["r²SCAN relaxation in a fixed cell, 9 runs (22 atoms, 160 k-points, spin-polarised): from 53 s (2 steps) to 2.4 min (5 steps) on 16 vCPUs (Intel Xeon), summing to 15 min.", "r²SCAN single point with band energies, 3 runs (22 atoms, 160 k-points, spin-polarised): from 54 s (bands at 56 k-points) to 69 s (bands at 69 k-points) on 16 vCPUs (Intel Xeon), summing to 3.2 min.", "Together these used 5.0 vCPU-hours."]}}